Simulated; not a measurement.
{"formula": "La5Sn2NTe", "space_group": "P4/mmm", "property": "Bader charges", "method": {"name": "r²SCAN+rVV10, with Bader's analysis of the density", "program": "our DFT code", "known_error": "In our tests on over 100 crystals, our DFT code's and VASP's mean charges of an element differed by 0.01 e in the median, and by about 0.3 e at most, in perchlorates, where our DFT code's match a calculation with all the electrons."}, "notes": ["Sites are numbered by element in the order of the structure's list, and are given only where an element's atoms differ by 0.05 e or more.", "A Bader charge is not an oxidation state: in a salt it's usually smaller, and in an alloy it also counts how the atoms share the space.", "Our own script averages the atoms' charges, and gives any maximum of the density on a bond between two like atoms of a non-metal or metalloid to those atoms.", "Electrons between the atoms, as in an electride, count as an atom's unless the density has a maximum there.", "The values leave out spin–orbit coupling."], "caution": "The crystal's structure or ground state is in some doubt; see the notes after the results.", "values": {"mean_charges_e": {"La": 1.42, "Sn": -1.9, "N": -1.81, "Te": -1.5}, "charges_of_unlike_sites_e": {"La1": 1.53, "La2": 1.35, "La3": 1.44}, "mean_basin_volumes_Å3": {"La": 25.1, "Sn": 46.5, "N": 14.5, "Te": 48.4}}, "structure": {"cell": {"a": 4.871, "c": 11.864}, "sites": [["La", "1a", 0, 0, 0], ["La", "2e", 0, 0.5, 0.5], ["La", "2h", 0.5, 0.5, 0.2636], ["Sn", "2g", 0, 0, 0.2875], ["N", "1d", 0.5, 0.5, 0.5], ["Te", "1c", 0.5, 0.5, 0]], "relaxed_in": "r²SCAN+rVV10", "starting_structure": "a calculated one from the Alexandria database"}, "ground_state": {"method": "r²SCAN+rVV10", "program": "our DFT code", "energy_above_hull_meV_per_atom": 75, "magnetic_order": "ferromagnetic", "kind_of_order_is_decided_in_this_method": false}, "notes_on_the_results": {"notes": ["The remaining notes are on the crystal's structure and ground state.", "The magnetic order is undecided, since the lowest states are too close to rank with confidence. DFT often gives a metal weak moments that the real one lacks, so this one's may not be real."]}, "run_times": {"this_property": ["Our DFT code, r²SCAN+rVV10 single point with Bader charges (9 atoms, 294 k-points, spin-polarised): 42 s on 16 vCPUs (AMD EPYC)."]}}